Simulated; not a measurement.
{"formula": "Na2RhF6", "space_group": "P4_2/mnm", "property": "band gap", "method": {"name": "HSE06, without phonons or spin–orbit coupling", "program": "dft", "known_error": "In our one test on a magnet of a 4d or 5d metal HSE06's gap was about 2 eV wider than the measured one, and in 44 magnetic insulators of 3d metals it missed by 0.7 eV on average."}, "notes": ["Whether the gap is direct is judged in the zone of the magnetic cell, which is twice as large as the crystal's primitive cell and folds its bands.", "An atomic sphere holds only a third to three quarters of a 4d or 5d ion's spin.", "The remaining notes are on the crystal's structure and ground state.", "r²SCAN can choose the wrong magnetic order, or give one to a crystal that really has none."], "caution": "The crystal's structure or ground state is in some doubt; see the notes after the results.", "values": {"band_gap_eV": 2.4, "gap_type": "indirect, but nearly direct", "least_direct_gap_eV": 2.41, "sizes_of_the_largest_moments_within_atomic_spheres_μB": {"Rh": 0.62}}, "structure": {"cell": {"a": 4.981, "c": 9.961}, "sites": [["Na", "4e", 0, 0, 0.3338], ["Rh", "2a", 0, 0, 0], ["F", "4f", 0.27, 0.27, 0], ["F", "8j", 0.3152, 0.3152, 0.3571]], "relaxed_in": "r²SCAN", "starting_structure": "a calculated one from the Alexandria database"}, "ground_state": {"method": "r²SCAN", "program": "dft", "energy_above_hull_meV_per_atom": 0, "band_gap_eV": 0.53, "magnetic_order": "antiferromagnetic", "kind_of_order_is_decided_in_this_method": false}, "notes_on_the_results": {"notes": ["The remaining notes are on the crystal's structure and ground state.", "The magnetic order is undecided, since the lowest states are too close to rank with confidence.", "The gap depends on the order: in r²SCAN and on the same k-points, another state, with a net moment of 1.0 μB per formula unit, has a gap that is 0.15 eV narrower.", "The ground state leaves out spin–orbit coupling, which is strong on Rh, and can change or remove the moments, and with them the order and any gap."]}, "run_times": {"this_property": ["HSE06 single point with band energies (36 atoms, 3×3×3 k-mesh, bands at 8 k-points, spin-polarised): 85 s on 32 vCPUs (Intel Xeon)."]}}